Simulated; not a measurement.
{"formula": "Sr2La4Sb3N2", "space_group": "I4/mmm", "property": "electric field gradients and quadrupole couplings", "method": {"name": "r²SCAN+rVV10", "program": "dft", "known_error": "In our tests on 74 crystals, 83 quadrupole couplings of various elements lay typically 10% from the measured ones, and within 25% four times in five, though small ones can be far off."}, "notes": ["Spin–orbit coupling is left out, which can move the gradients at and beside Sb. In our tests it moved some heavy elements' by next to nothing, and Bi's in Bi₂Se₃ by over half."], "caution": "Some of these results are doubtful; see the notes after them.", "structure": {"cell": {"a": 4.957, "c": 26.45}, "sites": [["Sr", "4e", 0, 0, 0.3033], ["La", "8g", 0, 0.5, 0.085], ["Sb", "2a", 0, 0, 0], ["Sb", "4e", 0, 0, 0.1748], ["N", "4e", 0, 0, 0.4007]], "relaxed_in": "r²SCAN+rVV10", "starting_structure": "a calculated one from the Alexandria database"}, "values": {"sites": null}, "ground_state": {"method": "r²SCAN+rVV10", "program": "dft", "energy_above_hull_meV_per_atom": 53, "magnetic_order": "none"}, "notes_on_the_results": {"notes": ["The gradients are for atoms at rest. Vzz is the tensor's principal value of largest size, in 10²¹ V/m², and η its asymmetry. C_Q is the size of eQVzz/h, for ¹²¹Sb, which has spin 5/2 and Q = −543 mb (Stone, IAEA, INDC(NDS)-0833, 2021). A site's number counts its element's sites in the structure's order. None is given as a value, since a gradient at Sb didn't settle.", "At Sb1, Vzz = +4.89 along c and η = 0, so ¹²¹Sb has C_Q = 64.2 MHz and its highest NQR line at 19.3 MHz.", "The gradient at Sb2 didn't settle, since its Vzz of about +0.30 changes by 0.12 on a coarser mesh of k-points.", "By Löwdin's projections, Sb1's p orbital along the axis of Vzz holds 1.23 electrons, and the two across it 1.35 each on average. These counts move charge from anions to cations, so they compare only between sites with like neighbours, and to about 0.03 electron. In our tests an imbalance of under 0.2 electron followed the gradient poorly.", "Vzz at other sites: Sr −8.03, La −26.1, N +2.03.", "At another element's site that isn't called unsure, a coarser mesh of k-points may change the gradient by up to a quarter, or by 0.04 × 10²¹ V/m² where it is small."]}, "run_times": {"this_property": ["r²SCAN+rVV10 single point with electric field gradients (11 atoms, 675 k-points): 16 s on 16 vCPUs (AMD EPYC).", "r²SCAN+rVV10 single point with electric field gradients (11 atoms, 288 k-points): 40 s on 4 vCPUs (AMD EPYC).", "r²SCAN+rVV10 single point (11 atoms, 288 k-points): 47 s on 4 vCPUs (AMD EPYC).", "Together these used 10 vCPU-minutes."]}}